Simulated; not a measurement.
{"material": "amorphous B₅₈N₂₉C₈H₅ at 2.771 g/cm³", "nominal_atomic_percent": {"B": 58.0, "C": 8.0, "H": 5.0, "N": 29.0}, "how_its_cells_were_made": "Learned potentials (NEPs) cooled 6 melts of about 104 atoms (starting temperature 3800 to 4000 K) at 8.4 to 35 K/ps, at the stated density. Of several coolings of each, the amorphous one of lowest energy was annealed by the learned potential PET-MAD. The amorphous ones were 6 from NEP89. VASP, in r²SCAN+rVV10 without spin, then relaxed each glass's atoms at 0 K. Springs hindered gas molecules from forming while it was hot. The density is an input. So fast a quench leaves far more dangling bonds than a real film has, and the composition may really crystallise or unmix.", "cell": "Number 4 of 6. One cell's values scatter about the glass's.", "atoms_in_the_cell": {"B": 60, "C": 8, "H": 6, "N": 30}, "structure": {"method": "A learned potential's quench, last relaxed in r²SCAN+rVV10 by our DFT code.", "cubic_cell_side_angstrom": 8.886, "positions_angstrom": {"B": [[2.88, 6.01, 0.96], [7.79, 5.43, 3.02], [2.17, 3.88, 8.75], [5.73, 1.24, 4.37], [0.51, 8.14, 6.72], [7.28, 1.07, 8.24], [7.64, 6.33, 5.56], [1.6, 3.87, 6.57], [5.41, 6.26, 1.43], [2.61, 5.21, 5.43], [5.36, 5.64, 6.75], [5.96, 2.79, 3.6], [7.36, 3.81, 1.62], [8.4, 3.55, 3.89], [2.62, 7.81, 2.71], [2.63, 1.7, 0.91], [0.98, 1.55, 7.82], [4.45, 6.38, 7.94], [8.19, 4.07, 5.98], [0.26, 5.41, 0.87], [4.98, 0.73, 0.5], [5.83, 2.79, 0.63], [8.25, 7.63, 0.03], [7.12, 1.31, 2.05], [6.59, 7.77, 7.24], [7.63, 5.53, 7.81], [7.43, 0.43, 3.35], [7.47, 4.94, 4.61], [8.67, 0.97, 1.04], [8.19, 1.53, 5.85], [4.42, 0.44, 5.61], [5.18, 8.49, 6.94], [6.08, 0.85, 6.02], [0.9, 0.71, 3.42], [1.29, 7.32, 4.66], [3.52, 0.41, 3.11], [7.63, 7.94, 4.7], [3.25, 3.81, 2.1], [8.72, 3.3, 8.4], [4.33, 7.07, 6.51], [8.66, 1.64, 2.54], [1.67, 8.27, 0.19], [0.14, 7.54, 2.41], [3.9, 1.28, 1.75], [0.82, 3.14, 1.88], [3.95, 8.38, 1.58], [4.53, 2.78, 2.37], [5.65, 5.25, 3.59], [3.14, 6.29, 3.34], [1.4, 5.21, 3.09], [5.76, 3.74, 1.98], [6.01, 2.99, 7.0], [1.91, 0.85, 5.62], [1.55, 6.11, 7.74], [4.87, 4.68, 8.26], [1.4, 2.88, 4.5], [3.25, 0.7, 7.7], [4.79, 7.61, 3.47], [4.23, 5.84, 5.44], [5.49, 4.15, 5.83]], "C": [[6.38, 5.25, 2.19], [4.39, 5.76, 0.38], [4.62, 0.12, 4.12], [7.45, 2.82, 2.83], [6.38, 1.3, 0.67], [7.26, 0.58, 4.91], [8.83, 7.33, 5.51], [8.81, 2.89, 5.3]], "H": [[6.88, 7.56, 2.59], [3.37, 6.91, 7.34], [2.14, 8.02, 5.27], [3.3, 3.06, 5.46], [6.63, 7.21, 4.93], [3.26, 3.92, 8.23]], "N": [[1.98, 5.99, 4.28], [1.21, 8.12, 3.27], [2.2, 3.11, 1.18], [5.12, 7.53, 2.01], [3.15, 0.92, 6.3], [1.36, 7.54, 7.76], [0.64, 0.78, 6.51], [5.98, 4.15, 4.47], [6.8, 6.31, 6.88], [0.94, 3.77, 3.26], [7.55, 8.43, 8.0], [2.8, 5.22, 2.3], [2.7, 7.59, 1.12], [1.71, 5.28, 6.63], [1.7, 5.38, 0.15], [8.62, 1.71, 8.64], [2.08, 0.88, 8.65], [4.51, 0.27, 8.14], [2.45, 3.59, 5.35], [6.87, 1.75, 6.93], [4.63, 6.2, 4.02], [7.72, 7.84, 3.12], [7.94, 4.18, 7.42], [1.27, 3.1, 7.76], [8.16, 6.19, 0.05], [0.21, 8.36, 1.01], [0.22, 5.95, 2.35], [8.7, 3.92, 0.93], [5.43, 3.38, 8.27], [1.79, 1.41, 4.26]]}}, "density": {"method": "It's an input.", "g_per_cm3": 2.77}, "pressure": {"method": "The static pressure at that density, in r²SCAN+rVV10 by our DFT code.", "known_error": "It was within 1.5 GPa of VASP's in 19 films. It depends on the quench, and isn't a prediction of a deposited film's stress.", "caution": "Some of these results are doubtful; see the notes after them.", "gpa": 10.6, "notes_on_the_results": {"caution": ["At this density the quenched network is strongly compressed, so the values below aren't those of a film that is free of stress."]}}, "thermal_conductivity": {"method": "Calculated by the harmonic theory of Allen and Feldman, in r²SCAN+rVV10 without spin, by our plane-wave PAW DFT code. That relaxed the cell's atoms again at its volume, to 0.003 eV/Å, and found its force constants by perturbation theory, at 500 eV and the k-point (¼, ¼, ¼). They were interpolated to 4×4×4 wavevectors, with the long-ranged forces of the Born charges. A mode's diffusivity sums its couplings to the others by the heat flux, and we gave that sum's delta function a Gaussian's standard deviation of 2.5 meV, which is four spacings of the lower half of the modes. The modes have Bose–Einstein statistics, and the structure is frozen at every temperature. Anharmonicity, the long free paths of sound waves, any electrons' heat and a film's interfaces are left out.", "known_error": "It failed its check, and can read far too low. For 17 films of silicon nitride, silicon and carbon at room temperature, it gave a median 0.7 of the measured value, and 0.4 to 1.0 for eight in ten. It told them apart no better than one constant does. Hydrogenated silicon came out at a third of the measured value, and a bulk diamond-like carbon at under a tenth. Three carbon films read 0.8 to 1.5 at room temperature, and 0.4 to 0.9 at 100 K.", "cautions": ["Some of these results are doubtful; see the notes after them."], "at_300_k_w_per_m_k": 1.85, "along_x_y_and_z_at_300_k_w_per_m_k": [1.48, 2.03, 2.05], "by_temperature_w_per_m_k": {"100 K": 0.44, "150 K": 0.831, "200 K": 1.22, "250 K": 1.57, "300 K": 1.85, "400 K": 2.28, "500 K": 2.56, "600 K": 2.74}, "notes_on_the_results": {"cautions": ["In this cell, halving or doubling the Gaussian changes the value at 100 K by 23%."]}}, "dielectric_response": {"method": "Perturbation theory in r²SCAN+rVV10 by our DFT code, on a shifted 2×2×2 mesh, with the ions' part from the harmonic modes at Γ. One soft mode can dominate that part in a cell.", "known_error": "These weren't checked against measurements, and defect levels in a quenched cell's gap can inflate them. In 16 cells the electronic constant was a median 7% above that of a method in VASP, and the static one 11%.", "electronic_dielectric_constant": 7.47, "static_dielectric_constant": 12.7, "mean_born_charges_e": {"B": 1.42, "C": -2.03, "H": -0.13, "N": -2.27}}, "run_times": ["r²SCAN+rVV10 relaxation, perturbation theory with a field and Allen–Feldman sums in our DFT code (104 atoms): 368 s on 16 vCPUs (AMD EPYC)."]}